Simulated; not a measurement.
{"formula": "CaMg2WN4", "space_group": "Pmn2_1", "property": "piezoelectric response", "method": {"name": "r²SCAN, from the Berry phases and stresses of strained cells, the Born charges and the vibrations at Γ, at 0 K", "program": "dft", "known_error": "In our tests of r²SCAN on three crystals like wurtzite, d₃₃ was 2 to 20% from the measured one, and a soft crystal's coefficients, or those whose electrons' and atoms' parts largely cancel, can be much further off."}, "notes": ["The coefficients are the independent ones of one domain, in Voigt's notation, with x along a and y in the plane of a and b. e is for a held strain, and d for a free crystal. Both change sign in the inverted crystal.", "The values leave out spin–orbit coupling.", "The remaining notes are on the crystal's structure and ground state.", "The gap in r²SCAN is typically 20 to 30% too narrow, by our tests."], "values": {"largest_longitudinal_e_C_per_m2": 1.18, "largest_longitudinal_d_pC_per_N": 15.0, "largest_shear_d_pC_per_N": 18.3, "size_of_hydrostatic_d_pC_per_N": 3.7, "largest_longitudinal_g_mV_m_per_N": 128, "largest_thickness_coupling_k2_percent": 9.2, "largest_shear_thickness_coupling_k2_percent": 13.9, "largest_clamped_film_e31f_C_per_m2": 1.35, "largest_harvesting_figure_GPa": 17.6, "e_C_per_m2": {"e15": 0.11, "e24": 0.4, "e31": 0.57, "e32": 0.35, "e33": -1.18}, "d_pC_per_N": {"d15": 1.5, "d24": 7.8, "d31": 8.5, "d32": 2.8, "d33": -15.0}, "elastic_constants_GPa": {"C11": 200, "C12": 115, "C13": 96.2, "C22": 163, "C23": 72.2, "C33": 147, "C44": 50.7, "C55": 71.7, "C66": 64.2}}, "structure": {"cell": {"a": 7.197, "b": 5.845, "c": 5.335}, "sites": [["Ca", "2a", 0, 0.1694, 0], ["Mg", "4b", 0.2469, 0.3308, 0.4832], ["W", "2a", 0, 0.8134, 0.474], ["N", "2a", 0, 0.1323, 0.5401], ["N", "2a", 0, 0.7845, 0.1272], ["N", "4b", 0.2122, 0.6686, 0.5949]], "relaxed_in": "r²SCAN", "starting_structure": "a calculated one from the Alexandria database"}, "ground_state": {"method": "r²SCAN", "program": "dft", "energy_above_hull_meV_per_atom": 1, "magnetic_order": "none"}, "notes_on_the_results": {"notes": ["The longitudinal e is largest in size along c, at −1.18 C/m². Of that, +0.67 comes from the electrons with the atoms held, and −1.85 from the atoms' shifts.", "A plate's most nearly longitudinal thickness vibration has a coupling k² of up to 9.2%, with the plate's normal along c. Along it, the static permittivity with the cell held is 10.6, and the stiffness against stretching is 147 GPa. A shear thickness vibration's k² is up to 13.9%, with the normal along (x, y, z) = (0.56, 0.00, 0.83). Its motion is along (x, y, z) = (0.74, 0.00, −0.67), with an e of 0.75 C/m² in size and a stiffness at zero field of 39.5 GPa. The static permittivity along that normal is 10.0.", "In a film that its substrate holds in the plane, the transverse coefficient e₃₁,f, which is the charge on its faces for a stretch in the plane, is up to 1.35 C/m² in size, with the film's normal along c. With that normal, e₃₁,f is +1.35 C/m² for a stretch along (x, y, z) = (1.00, 0.00, 0.00), against +0.93 for one across that. Of the +1.35, −0.87 comes from the electrons with the atoms held, and +2.22 from the atoms' shifts. The harvesting figure e₃₁,f²/ε is up to 17.6 GPa, with the normal along c, where the film's relative permittivity is 11.7.", "In size, the largest longitudinal d is 15.0 pC/N, along c. The largest voltage coefficient g of a plate with electrodes on its faces, which is d over the free crystal's permittivity, both along its normal, is 128 mV m/N, along c. The largest shear coefficient of any cut is 18.3 pC/N in size, with the field along (x, y, z) = (0.57, 0.00, 0.82), and the shear in a plane that contains the field. The hydrostatic coefficient, which is the polarisation that an equal pressure on all sides gives, is 3.7 pC/N in size. For a field along the polar axis, in whichever sense gives the larger result, the least of the three principal strain coefficients is −8.5 pC/N."]}, "run_times": {"this_property": ["r²SCAN DFPT Γ-point phonons, permittivity and Born charges with their ground state (16 atoms, 48 k-points, further k-points of its own for the field's response): 24 s on 16 vCPUs (AMD EPYC).", "r²SCAN single point with Berry-phase polarisation, 7 runs (16 atoms, 100 k-points): 17 to 53 s each on 4 vCPUs (Intel Xeon), summing to 3.7 min.", "Together these used 21 vCPU-minutes."]}}